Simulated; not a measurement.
{"formula": "ThBi", "space_group": "Pm-3m", "property": "surface energy and work function", "of": {"face": "(1 0 0)", "termination": "half a plane of Bi, with Th at 1.97 Å beneath it as cut"}, "method": {"name": "r²SCAN+rVV10 on a slab", "program": "dft", "known_error": "In our r²SCAN tests on four faces of Fe and Ni, work functions were 0.25 to 1.0 eV too low, and Fe's mean surface energy matched measurement; other magnets' are untested."}, "notes": ["The slab was started in the crystal's magnetic order, and no other was tried at the face.", "The surface stress is rough: in our test on one face of a metal, it went from 0.8 to 1.9 N/m with the mesh and the thickness.", "The moments are sizes, for each element's outermost atoms, however deep those lie. Each is within a sphere whose radius is about 0.4 of its atom's shortest bond, so a change in that bond at the face changes the value by that alone.", "The cut leaves half of one plane on each side, and a face that ends in a whole plane can have very different values.", "The cut breaks 25.9 Th–Bi (3.41 Å) and 6.5 Th–Th (3.93 Å) bonds per nm², for the two new faces together.", "The slab is bare and stoichiometric. A learned potential (PET-OMat) chose its cut and starting positions, from which r²SCAN+rVV10 relaxed it. A reconstruction may have been missed, and no other thickness was tried.", "The values leave out spin–orbit coupling.", "The remaining notes are on the crystal's structure and ground state.", "A real form can lie above another if it is made at high pressure or temperature. DFT can also misrank two forms, as r²SCAN puts rutile above anatase, and hcp Co above bcc.", "r²SCAN+rVV10 can give a metal moments that are too large, or that the real one lacks, and can choose the wrong order."], "caution": "Some of these results are doubtful; see the notes after them.", "structure": {"cell": {"a": 3.933}, "sites": [["Th", "1a", 0, 0, 0], ["Bi", "1b", 0.5, 0.5, 0.5]], "relaxed_in": "r²SCAN+rVV10", "starting_structure": "a calculated one from the Materials Project", "slab": {"atoms": 16, "thickness_A": 15.7, "surface_cell": {"a": 5.56, "b": 5.56, "gamma": 90.0}}}, "values": {"surface_energy_J_per_m2": 1.18, "work_function_eV": 4.71, "tensile_surface_stress_averaged_over_directions_N_per_m": 0.1, "outer_atoms_move_out_from_slab_middle_A": {"Bi": -0.21}, "moment_within_spheres_of_topmost_atoms_μB": {"Th": 0.38}, "their_moment_within_spheres_in_the_crystal_μB": {"Th": 0.38}}, "ground_state": {"method": "r²SCAN+rVV10", "program": "dft", "energy_above_hull_meV_per_atom": 77, "magnetic_order": "ferromagnetic", "kind_of_order_is_decided_in_this_method": false}, "notes_on_the_results": {"notes": ["Those differ slightly, which adds to the error of any difference between the runs, and can by itself fail a check.", "Another cut of this face gives 1.3 J/m².", "The remaining notes are on the crystal's structure and ground state.", "Another structure of this formula, one built by analogy with a form of CeBi, in space group Fm-3m, lies 60 meV per atom below the crystal.", "The magnetic order is undecided, since the lowest states are too close to rank with confidence."]}, "run_times": {"this_property": ["The learned potential PET-OMat, first guess at the structure, which DFT may not use (2 atoms): 9 s on 4 vCPUs (AMD EPYC).", "The learned potential PET-OMat, screening and relaxations of candidate slabs, 3 runs (at most 96 atoms): from 17 s (1 face) to 30 s (8 faces) on 16 vCPUs, summing to 72 s.", "r²SCAN+rVV10 relaxation in a fixed cell, with its SCF unconverged (12 atoms, 70 k-points, spin-polarised, cell with vacuum): 11 min on 4 vCPUs (AMD EPYC 9R45).", "r²SCAN+rVV10 relaxation in a fixed cell, with its SCF unconverged (16 atoms, 50 k-points, spin-polarised, cell with vacuum, 4 steps): 22 min on 16 vCPUs (Intel Xeon).", "r²SCAN+rVV10 relaxation in a fixed cell, 3 runs (spin-polarised, cell with vacuum): from 17 min (12 atoms, 70 k-points, 5 steps) to 56 min (28 atoms, 28 k-points, 7 steps) on 16 vCPUs, summing to 1.7 h.", "r²SCAN+rVV10 relaxation in a fixed cell (16 atoms, 50 k-points, spin-polarised, cell with vacuum, 3 steps): 14 min on 32 vCPUs (Intel Xeon).", "r²SCAN+rVV10 single point (12 atoms, 140 k-points, spin-polarised, cell with vacuum): 5 s on one H100 GPU.", "r²SCAN+rVV10 single point (2 atoms, 3,360 k-points, spin-polarised): 46 s on 4 vCPUs (AMD EPYC 9R45).", "r²SCAN+rVV10 single point, 7 runs (spin-polarised): from 15 s (4 atoms, 1,700 k-points) to 10 min (28 atoms, 60 k-points, cell with vacuum) on 16 vCPUs (Intel Xeon), summing to 24 min.", "r²SCAN+rVV10 relaxation in a fixed cell, 3 runs (spin-polarised, cell with vacuum): from 77 s (16 atoms, 49 k-points, 4 steps) to 9.8 min (28 atoms, 28 k-points, 5 steps) on 16 vCPUs (Intel Xeon), summing to 20 min.", "Together these used 54 vCPU-hours and 5 s of an H100.", "These runs were for 5 cuts of its faces together."]}}